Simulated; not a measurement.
{"formula": "CaZr4Ru5", "space_group": "P4/mmm", "property": "Mössbauer parameters", "of": {"nucleus": "99Ru"}, "method": {"name": "r²SCAN", "program": "dft", "known_error": "In our tests its isomer shifts missed 11 measured ones by 0.06 mm/s on average, of a range of 1.9."}, "notes": ["The parameters are for atoms at rest. Velocities are for the γ ray of 89.4 keV. The coupling is eQVzz, for the excited level's tabulated quadrupole moment Q of +231 mb (Stone, IAEA, INDC(NDS)-0833, 2021). A site's number counts its element's sites in the structure's order.", "The isomer shift is against Ru metal, from the density at the nucleus by a straight line that is fitted to the measured shifts of 11 sites. Four of those are complex ions, which we calculated in salts of our own choice. We haven't compared this nucleus's calculated couplings with measured ones."], "values": {"sites": {"Ru1": {"isomer_shift_mm_per_s": -0.07, "quadrupole_coupling_mm_per_s": -0.09, "Vzz_1e21_V_per_m2": -1.21, "asymmetry": 0, "Vzz_axis": "along c"}, "Ru2": {"isomer_shift_mm_per_s": -0.1, "quadrupole_coupling_mm_per_s": 0.11, "Vzz_1e21_V_per_m2": 1.4, "asymmetry": 0, "Vzz_axis": "along c"}, "Ru3": {"isomer_shift_mm_per_s": -0.08, "quadrupole_coupling_mm_per_s": -0.07, "Vzz_1e21_V_per_m2": -0.84, "asymmetry": 0, "Vzz_axis": "along c"}}, "mean_isomer_shift_mm_per_s": -0.09}, "structure": {"cell": {"a": 3.272, "c": 16.666}, "sites": [["Ca", "1a", 0, 0, 0], ["Zr", "2g", 0, 0, 0.204], ["Zr", "2g", 0, 0, 0.4016], ["Ru", "1d", 0.5, 0.5, 0.5], ["Ru", "2h", 0.5, 0.5, 0.1206], ["Ru", "2h", 0.5, 0.5, 0.3083]], "relaxed_in": "r²SCAN", "starting_structure": "a calculated one from the Alexandria database"}, "ground_state": {"method": "r²SCAN", "program": "dft", "energy_above_hull_meV_per_atom": 31, "magnetic_order": "none"}, "notes_on_the_results": {"notes": ["At Ru2, a coarser mesh of k-points changes the quadrupole coupling by 0.01 mm/s.", "By Löwdin's projections, Ru1's d orbitals hold 7.43 electrons, and dxy + dx²−y² − (dxz + dyz)/2 − dz² is +0.02, with z along the axis of Vzz; Ru2's d orbitals hold 7.55 electrons, and dxy + dx²−y² − (dxz + dyz)/2 − dz² is −0.02, with z along the axis of Vzz; Ru3's d orbitals hold 7.44 electrons, and dxy + dx²−y² − (dxz + dyz)/2 − dz² is +0.02, with z along the axis of Vzz. These counts move charge from anions to cations, so they compare only between sites with like neighbours, and to about 0.03 electron. A positive imbalance makes Vzz more positive, but uneven p orbitals, which aren't counted, often outweigh it."]}, "run_times": {"this_property": ["r²SCAN single point with electric field gradients (10 atoms, 2,352 k-points): 15 s on 16 vCPUs (AMD EPYC).", "r²SCAN single point with electric field gradients (10 atoms, 1,024 k-points): 35 s on 4 vCPUs (AMD EPYC).", "r²SCAN single point (10 atoms, 484 k-points): 24 s on 4 vCPUs (AMD EPYC).", "Together these used 7.9 vCPU-minutes."]}}